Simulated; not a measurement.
{"formula": "FeAuO4", "space_group": "I4_1md", "property": "phonon spectrum", "method": {"name": "harmonic phonons by finite displacements in r²SCAN+U", "program": "The DFT code for the forces and phonopy 4.13 for the interpolation, with our own scripts for the force constants and sums", "known_error": "In our tests of r²SCAN on magnetic insulators, mostly with a U, the highest optical frequency at Γ, without any longitudinal shift, was typically 1% from the measured one and at worst 35% (17 crystals), and the entropy, which lacks the spins' part, up to 22% too low (4)."}, "notes": ["The force constants are from frozen waves at 4 distinct wavevectors, on a superlattice that is at least 11 Å across.", "The LO–TO splitting is from Born charges and ε∞ found by perturbation theory with PBEsol+U, on the crystal as relaxed in PBEsol+U, with a U of 3.5 eV on Fe, so the longitudinal modes and the highest frequency are less sure than the rest.", "The sums over the modes are given whether or not the crystal survives to each temperature, and leave out anharmonicity, thermal expansion and the spins' part.", "An instability between the calculated wavevectors could be missed, as could a weak one to a uniform strain.", "The Debye temperature is that of a Debye spectrum with the same mean frequency, and can lie far from the usual one, which rests on the sound waves.", "The dispersion's lines are in the reciprocal axes of the conventional cell, and run from Γ up to the wave that doubles the primitive cell. A point with * is interpolated, which is least sure for the lowest branches, and can make a real mode imaginary. At ζ = 0 the longitudinal modes have their shift for that direction.", "Wavevectors q are in the reciprocal axes of the conventional cell.", "The values leave out spin–orbit coupling.", "The remaining notes are on the crystal's structure and ground state.", "In our tests on oxides, the gap in r²SCAN with a U missed measured ones by 0.5 eV on average, and was about as often too wide as too narrow.", "r²SCAN+U can choose the wrong magnetic order, or give one to a crystal that really has none."], "values": {"has_imaginary_modes": false, "highest_frequency_cm-1": 694, "optical_frequencies_at_gamma_cm-1": [72, 123, 123, 166, 190, 190, 205, 225, 244, 244, 259, 259, 282, 285, 285, 298, 318, 479, 479, 488, 532, 532, 545, 571, 582, 582, 592, 602, 602, 622, 673, 675, 686], "frequencies_at_zone_boundary_cm-1": {"q = (1/2, 0, 1/2)": [88, 111, 112, 144, 151, 162, 171, 181, 193, 202, 221, 230, 239, 246, 253, 280, 282, 300, 303, 314, 486, 486, 514, 519, 547, 547, 563, 583, 584, 597, 605, 633, 642, 651, 672, 694], "q = (0, 0, 1)": [92, 92, 127, 127, 159, 159, 174, 174, 179, 179, 223, 223, 253, 253, 264, 264, 298, 298, 322, 322, 478, 478, 519, 519, 537, 537, 581, 581, 581, 581, 601, 601, 644, 644, 682, 682], "q = (1/2, 1/2, 0)": [113, 113, 133, 133, 153, 153, 175, 175, 199, 199, 206, 206, 226, 226, 255, 255, 310, 310, 325, 325, 478, 478, 505, 505, 546, 546, 574, 574, 591, 591, 629, 629, 650, 650, 690, 690]}, "dispersion_cm-1": {"(ζ, 0, 0)": {"ζ = 0": [0, 0, 0, 72, 123, 131, 166, 190, 197, 205, 225, 244, 244, 259, 262, 282, 285, 297, 298, 318, 479, 479, 488, 532, 532, 545, 571, 582, 583, 592, 602, 622, 648, 673, 675, 686], "ζ = 1/2*": [61, 81, 132, 138, 140, 150, 157, 183, 188, 206, 209, 227, 235, 236, 257, 275, 295, 298, 324, 325, 476, 479, 503, 525, 532, 552, 560, 581, 582, 598, 600, 631, 645, 657, 683, 693], "ζ = 1": [92, 92, 127, 127, 159, 159, 174, 174, 179, 179, 223, 223, 253, 253, 264, 264, 298, 298, 322, 322, 478, 478, 519, 519, 537, 537, 581, 581, 581, 581, 601, 601, 644, 644, 682, 682]}, "(ζ, ζ, 0)": {"ζ = 0": [0, 0, 0, 72, 123, 131, 166, 190, 197, 205, 225, 244, 244, 259, 262, 282, 285, 297, 298, 318, 479, 479, 488, 532, 532, 545, 571, 582, 583, 592, 602, 622, 648, 673, 675, 686], "ζ = 1/4*": [59, 81, 96, 114, 136, 146, 154, 185, 187, 210, 220, 236, 242, 249, 256, 262, 290, 305, 312, 323, 468, 488, 508, 510, 534, 552, 569, 580, 584, 592, 610, 629, 648, 671, 681, 685], "ζ = 1/2": [113, 113, 133, 133, 153, 153, 175, 175, 199, 199, 206, 206, 226, 226, 255, 255, 310, 310, 325, 325, 478, 478, 505, 505, 546, 546, 574, 574, 591, 591, 629, 629, 650, 650, 690, 690]}, "(0, 0, ζ)": {"ζ = 0": [0, 0, 0, 72, 123, 123, 166, 190, 190, 205, 225, 244, 244, 259, 259, 285, 285, 298, 300, 318, 479, 479, 508, 532, 532, 545, 582, 582, 592, 600, 602, 602, 626, 673, 678, 686], "ζ = 1/2*": [87, 87, 122, 122, 135, 155, 187, 187, 192, 206, 214, 225, 225, 268, 268, 268, 277, 306, 306, 307, 487, 487, 514, 514, 532, 567, 572, 585, 585, 588, 597, 597, 655, 656, 673, 685], "ζ = 1": [92, 92, 127, 127, 159, 159, 174, 174, 179, 179, 223, 223, 253, 253, 264, 264, 298, 298, 322, 322, 478, 478, 519, 519, 537, 537, 581, 581, 581, 581, 601, 601, 644, 644, 682, 682]}}, "density_of_states": {"bin_width_cm-1": 40, "percent_of_modes": [0, 1, 5, 10, 9, 11, 8, 10, 2, 0, 0, 1, 9, 6, 11, 6, 7, 4]}, "mean_frequency_cm-1": 374, "mean_frequency_by_element_cm-1": {"Fe": 248, "Au": 197, "O": 450}, "debye_temperature_of_the_mean_frequency_K": 718, "widest_gap_cm-1": 142, "branch_groups": [{"branches": 20, "range_cm-1": [0, 326], "kinetic_energy_percent": {"O": 44, "Fe": 28, "Au": 28}}, {"branches": 16, "range_cm-1": [468, 694], "kinetic_energy_percent": {"O": 95}}], "zero_point_energy_meV_per_atom": 69.6, "vibrational_free_energy_meV_per_atom": {"50 K": 69, "100 K": 68, "200 K": 60, "298 K": 45, "600 K": -37, "1000 K": -200}, "vibrational_entropy_J_per_K_mol_atoms": {"50 K": 0.8, "100 K": 4.0, "200 K": 11.5, "298 K": 18.2, "600 K": 32.9, "1000 K": 45.0}, "isochoric_heat_capacity_J_per_K_mol_atoms": {"50 K": 2.3, "100 K": 7.3, "200 K": 14.5, "298 K": 18.6, "600 K": 23.0, "1000 K": 24.2}, "isochoric_specific_heat_at_298_K_J_per_g_K": 0.353, "mean_on_site_force_constant_N_per_m": {"Fe": 238, "Au": 656, "O": 223}, "rms_displacement_along_one_axis_at_298_K_Å": {"Fe": 0.064, "Au": 0.048, "O": 0.081}, "rms_displacement_along_one_axis_at_0_K_Å": {"Fe": 0.038, "Au": 0.024, "O": 0.056}, "rms_displacement_by_axis_at_298_K_Å": {"Fe": {"c": 0.057, "perpendicular to c": 0.067}, "Au": {"c": 0.046, "perpendicular to c": 0.049}, "O": {"c": 0.064, "perpendicular to c": 0.089}}}, "structure": {"cell": {"a": 6.439, "c": 6.305}, "sites": [["Fe", "4a", 0, 0, 0], ["Au", "4a", 0, 0, 0.4829], ["O", "8b", 0, 0.1903, 0.7416], ["O", "8b", 0, 0.1949, 0.2386]], "relaxed_in": "r²SCAN+U (U = 2.5 eV on Fe)", "starting_structure": "a calculated one from the Alexandria database"}, "ground_state": {"method": "r²SCAN+U", "program": "dft", "energy_above_hull_meV_per_atom": 135, "magnetic_order": "antiferromagnetic"}, "notes_on_the_results": {"notes": ["The optical frequencies at Γ are without the shift of the longitudinal modes, which takes none above the highest.", "The zone's boundary is listed only where a wave doubles the cell. The softest mode there has 61% of its kinetic energy on Au, 23% on O and 16% on Fe, and moves the atoms mostly perpendicular to c. O moves furthest.", "The forces are those of its calculated antiferromagnetic order at 0 K.", "The remaining notes are on the crystal's structure and ground state.", "The crystal's relaxation began in space group Fdd2 with 12 atoms in the primitive cell, and ended within 0.03 Å of the higher symmetry of space group I4_1md."]}, "run_times": {"this_property": ["r²SCAN+U single point, 50 runs (spin-polarised): from 21 s (12 atoms, 8×8×8 k-mesh) to 2.9 min (24 atoms, 256 k-points) on 16 vCPUs, summing to 74 min.", "PBEsol+U single point, 5 runs (12 atoms, spin-polarised): from 5 s (36 k-points, light settings) to 22 s (288 k-points) on 4 vCPUs (AMD EPYC), summing to 50 s.", "PBEsol+U search for the lowest filling of the orbitals, 2 runs (12 atoms, 3×3×3 k-mesh, spin-polarised, light settings): 6 to 7 s each on 4 vCPUs (AMD EPYC).", "PBEsol+U relaxation, 2 runs (12 atoms, spin-polarised): 17 s (288 k-points, 2 steps) and 25 s (192 k-points, 7 steps) on 16 vCPUs (Intel Xeon).", "PBEsol+U single point with band energies, 3 runs (12 atoms, 288 k-points, spin-polarised): from 10 s (bands at 69 k-points) to 19 s (bands at 38 k-points) on 16 vCPUs, summing to 47 s.", "PBEsol+U DFPT permittivity and Born charges with their ground state (12 atoms, 288 k-points, 1,215-point k-mesh for the density and further k-points of its own for the field's response, spin-polarised): 2.8 min on 32 vCPUs (AMD EPYC).", "phonopy, phonon spectrum and thermal properties from given force constants (12 atoms): 2 s on 4 vCPUs (AMD EPYC).", "phonopy, phonon density of states from given force constants (12 atoms): 2 s on 4 vCPUs (AMD EPYC).", "phonopy, phonon dispersion from given force constants (12 atoms): 1 s on 4 vCPUs (AMD EPYC).", "Together these used 22 vCPU-hours."]}}